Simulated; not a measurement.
{"formula": "SrH2", "space_group": "P6_3/mmc", "property": "effective masses", "method": {"name": "r²SCAN without spin–orbit coupling or phonons, as the bare bands' conductivity masses, averaged over each edge's carriers at 300 K", "program": "The DFT code and BoltzTraP2 26.3.1", "known_error": "In our tests against HSE06 with spin–orbit coupling, r²SCAN's mean masses were 8% off for the electrons of 12 semiconductors and 13% off for the holes of nine, which were mostly too light."}, "notes": ["A carrier's mass is the harmonic mean over directions.", "The distance to the next band is the least at one k-point, among the states within 0.1 eV of the edge.", "The remaining notes are on the crystal's structure and ground state.", "A real form can lie above another if it is made at high pressure or temperature. DFT can also misrank two forms, as r²SCAN puts rutile above anatase, and hcp Co above bcc.", "The gap in r²SCAN is typically 20 to 30% too narrow, by our tests."], "structure": {"cell": {"a": 4.107, "c": 5.698}, "sites": [["Sr", "2c", "1/3", "2/3", 0.25], ["H", "2a", 0, 0, 0], ["H", "2d", "1/3", "2/3", 0.75]], "relaxed_in": "r²SCAN", "starting_structure": "a calculated one from the Materials Project"}, "values": {"electron_mass_mₑ": 0.45, "electron_masses_by_direction_mₑ": {"in the ab plane": 0.5, "along c": 0.38}, "electron_density_of_states_mass_mₑ": 1.1, "effective_density_of_conduction_states_at_300_K_per_cm3": 3e+19, "conduction_bottom_at": "H", "distance_to_the_next_conduction_band_eV": 0.0, "hole_mass_mₑ": 0.35, "hole_masses_by_direction_mₑ": {"in the ab plane": 0.25, "along c": 3.3}, "hole_density_of_states_mass_mₑ": 0.62, "effective_density_of_valence_states_at_300_K_per_cm3": 1.2e+19, "valence_top_at": "Γ", "distance_to_the_next_valence_band_eV": 1.21}, "ground_state": {"method": "r²SCAN", "program": "dft", "energy_above_hull_meV_per_atom": 45, "magnetic_order": "none"}, "notes_on_the_results": {"notes": ["Two bands meet at the conduction bottom, to within 5 meV.", "The remaining notes are on the crystal's structure and ground state.", "The crystal lies 45 meV per atom above another structure of this formula, a measured one (COD 4030810) in space group Pnma."]}, "run_times": {"this_property": ["r²SCAN single point with band energies, 6 runs (6 atoms, 144 k-points): from 4 s (bands at 23 k-points) to 7 s (bands at 320 k-points) on 4 vCPUs (AMD EPYC), summing to 34 s.", "BoltzTraP2, band interpolation and Boltzmann transport (6 atoms, 3 bands, 276 irreducible k-points): 38 s on 4 vCPUs (Intel Xeon).", "Together these used 4.8 vCPU-minutes."]}}